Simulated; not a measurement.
{"formula": "NiCr2O4", "space_group": "Ima2", "property": "electronic permittivity and Born charges", "method": {"name": "HSE06 perturbation theory, with the ions held, on the structure from r²SCAN+U (U = 2.4 eV on Ni and 1 eV on Cr), in its magnetic order", "program": "dft", "known_error": "In our tests of HSE06 on 15 magnetic insulators, beside four in which it gave no value or didn't finish, the electronic permittivity was typically 6% from the measured one, and no crystal's mean error was much over 10%, except in two compounds of Eu, whose values were 20 and 51% too high."}, "notes": ["The indices and the reflectance, at normal incidence, hold well below the gap and above the vibrations, and the polarisability is by Clausius and Mossotti's relation. A single permittivity is a mean over directions, and the single index and the reflectance follow from the mean electronic permittivity. The principal indices are listed lowest first, and the birefringence is their spread.", "Tensors have x along a and y in the plane of a and b, and a Born tensor is that of the atom at its site's listed position, with a row for each direction of the field. An element's sites are numbered in the structure's order.", "The structure's stability wasn't tested in HSE06.", "The remaining notes are on the crystal's structure and ground state.", "In our tests on oxides, the gap in r²SCAN with a U missed measured ones by 0.5 eV on average, and was about as often too wide as too narrow.", "r²SCAN+U can choose the wrong magnetic order, or give one to a crystal that really has none."], "caution": "The crystal's structure or ground state is in some doubt; see the notes after the results.", "values": {"electronic_permittivity": 4.68, "refractive_index": 2.16, "principal_refractive_indices": [2.147, 2.157, 2.189], "birefringence": 0.042, "reflectance_below_the_gap": 0.135, "electronic_polarisability_Å3_per_formula_unit": 9.5, "electronic_permittivity_tensor": [[4.79, 0, 0], [0, 4.61, 0], [0, 0, 4.65]], "born_charges_e": [{"site": "Ni", "mean": 2.25, "tensor": [[2.39, 0, 0], [0, 2.25, 0], [0, -0.02, 2.09]]}, {"site": "Cr1", "mean": 3.03, "tensor": [[3.71, -0.72, 0], [-0.74, 3.02, 0], [0, 0, 2.37]]}, {"site": "Cr2", "mean": 3.04, "tensor": [[2.55, 0, 0], [0, 2.99, 0.75], [0, 0.67, 3.58]]}, {"site": "O1", "mean": -2.08, "tensor": [[-2.19, 0, 0], [0, -2.08, 0.02], [0, 0.02, -1.95]]}, {"site": "O2", "mean": -2.09, "tensor": [[-2.21, 0, 0], [0, -2.1, -0.01], [0, 0.04, -1.96]]}, {"site": "O3", "mean": -2.08, "tensor": [[-2.13, -0.01, 0.03], [0.03, -2.04, -0.02], [0.02, 0, -2.07]]}]}, "structure": {"cell": {"a": 6.063, "b": 8.172, "c": 5.83}, "sites": [["Ni", "4b", 0.25, 0.1336, 0], ["Cr", "4a", 0, 0, 0.4994], ["Cr", "4b", 0.25, 0.7484, 0.2444], ["O", "4b", 0.25, 0.5045, 0.224], ["O", "4b", 0.25, 0.5085, 0.7734], ["O", "8c", 0.0291, 0.7428, 0.9958]], "relaxed_in": "r²SCAN+U (U = 2.4 eV on Ni and 1 eV on Cr)", "starting_structure": "a measured one from the Crystallography Open Database"}, "ground_state": {"method": "r²SCAN+U", "program": "dft", "energy_above_hull_meV_per_atom": 22, "magnetic_order": "antiferromagnetic", "kind_of_order_is_decided_in_this_method": false}, "notes_on_the_results": {"notes": ["The remaining notes are on the crystal's structure and ground state.", "The crystal's structure is within 0.1 Å of space group Imma.", "The crystal's relaxation began in space group Fd-3m with 14 atoms in the primitive cell, and didn't keep that symmetry.", "The magnetic order is undecided, since the lowest states are too close to rank with confidence.", "In rougher runs, whose k-points may differ, another magnetic order has nearly the lowest one's energy, and a gap in r²SCAN+U that is about 0.5 eV narrower."]}, "run_times": {"this_property": ["HSE06 single point (28 atoms, 3×3×3 k-mesh, spin-polarised): 3.5 min on 16 vCPUs (AMD EPYC).", "HSE06 DFPT permittivity and Born charges with their ground state (28 atoms, 3×3×3 k-mesh, spin-polarised): 21 min on 32 vCPUs (Intel Xeon).", "Together these used 12 vCPU-hours."]}}